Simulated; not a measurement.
{"material": "amorphous Sb₂₇Se₇₃", "nominal_atomic_percent": {"Sb": 27.0, "Se": 73.0}, "how_its_cells_were_made": "A learned potential (a NEP) made 4 melts of about 100 atoms. Molecular dynamics on the forces of r²SCAN+rVV10, by our DFT code at Γ and a low cutoff, cooled them from 1200 to 300 K at 14 K/ps, under 0.3 GPa. The same functional and build, without spin, then relaxed each glass's atoms and volume at 0 K. The load was chosen to bring six trial glasses near their measured densities when a learned potential cooled them. So fast a quench leaves more disorder than a real glass has, and keeps some of its melt's bonds. The composition may really crystallise or unmix.", "cell": "Number 2 of 4. One cell's values scatter about the glass's.", "atoms_in_the_cell": {"Sb": 28, "Se": 75}, "structure": {"method": "A quench on DFT's forces, last relaxed in r²SCAN+rVV10 by our DFT code.", "cubic_cell_side_angstrom": 14.795, "positions_angstrom": {"Sb": [[11.21, 3.8, 13.71], [11.91, 5.15, 2.58], [0.72, 10.08, 14.33], [7.69, 5.12, 3.66], [7.97, 12.59, 3.49], [5.93, 12.44, 7.99], [8.39, 3.42, 9.16], [2.7, 0.11, 13.69], [10.66, 9.42, 4.09], [4.68, 4.75, 6.58], [5.74, 1.03, 7.47], [0.02, 14.2, 8.78], [10.9, 7.3, 11.52], [0.59, 5.89, 12.05], [13.36, 6.71, 8.92], [8.79, 8.98, 8.14], [5.91, 1.28, 2.91], [14.62, 9.23, 3.02], [9.27, 7.6, 0.9], [0.41, 4.67, 5.95], [3.96, 11.49, 11.18], [4.9, 7.41, 14.47], [6.0, 8.8, 6.08], [11.71, 12.8, 2.6], [14.55, 2.7, 2.23], [12.19, 11.43, 7.66], [3.71, 11.29, 0.36], [13.12, 1.23, 11.48]], "Se": [[9.86, 14.31, 3.7], [0.78, 12.02, 5.93], [3.92, 8.51, 4.54], [4.57, 4.33, 9.19], [6.36, 0.7, 13.88], [11.27, 8.97, 7.42], [2.44, 6.19, 6.3], [10.79, 13.27, 13.19], [12.66, 11.31, 4.51], [4.57, 3.81, 0.58], [8.93, 7.08, 9.88], [8.63, 12.69, 14.0], [5.0, 10.06, 8.17], [5.47, 5.54, 12.78], [9.07, 5.0, 1.43], [12.59, 3.81, 11.48], [6.09, 14.3, 4.75], [13.05, 10.04, 13.31], [12.45, 12.13, 14.37], [7.97, 14.54, 0.53], [8.14, 2.49, 3.5], [3.53, 13.55, 7.9], [2.25, 3.9, 12.29], [12.72, 1.46, 6.49], [10.17, 9.59, 12.59], [14.1, 1.86, 13.83], [9.34, 1.33, 11.83], [7.28, 8.47, 14.33], [13.97, 12.63, 10.71], [9.74, 5.79, 5.17], [11.7, 12.08, 10.15], [7.41, 2.97, 6.83], [2.31, 3.57, 14.63], [0.32, 14.74, 14.76], [1.41, 9.51, 8.75], [3.83, 13.84, 0.98], [12.04, 2.46, 2.67], [2.86, 13.07, 5.67], [0.08, 11.46, 1.68], [4.78, 5.8, 1.8], [8.57, 11.3, 5.79], [13.6, 6.66, 6.33], [13.6, 14.77, 4.84], [0.71, 1.1, 4.12], [3.58, 2.01, 6.21], [7.6, 2.46, 12.91], [10.83, 3.94, 8.2], [1.12, 9.74, 6.43], [5.63, 10.35, 1.83], [5.95, 6.81, 7.71], [3.9, 2.66, 3.92], [2.22, 7.97, 12.13], [12.82, 5.44, 0.12], [9.5, 5.6, 12.9], [5.73, 7.43, 11.38], [3.65, 7.57, 10.29], [0.01, 5.14, 3.35], [8.09, 10.12, 11.63], [4.45, 10.73, 3.87], [1.99, 12.78, 12.32], [9.91, 10.94, 2.04], [0.91, 7.93, 0.96], [12.31, 8.25, 2.32], [4.15, 2.03, 9.36], [12.29, 14.75, 8.25], [5.44, 11.21, 13.28], [5.67, 13.27, 10.44], [0.85, 5.6, 9.49], [8.64, 0.86, 9.62], [8.2, 8.11, 3.22], [14.05, 9.2, 9.58], [10.64, 3.7, 5.89], [8.77, 11.18, 9.62], [0.54, 1.5, 10.21], [9.97, 12.77, 6.98]]}}, "density": {"method": "The volume that r²SCAN+rVV10 gave in our DFT code, after its own quench.", "known_error": "It wasn't checked against measurements of glasses with Sb or Te.", "g_per_cm3": 4.78}, "thermal_conductivity": {"method": "Calculated by the harmonic theory of Allen and Feldman, in r²SCAN+rVV10 without spin, by our plane-wave PAW DFT code. That relaxed the cell's atoms again at its volume, to 0.003 eV/Å, and found its force constants by perturbation theory, at 300 eV and Γ. They were interpolated to 4×4×4 wavevectors, with the long-ranged forces of the Born charges. A mode's diffusivity sums its couplings to the others by the heat flux, and we gave that sum's delta function a Gaussian's standard deviation of 0.31 meV, which is four spacings of the lower half of the modes. The modes have Bose–Einstein statistics, and the structure is frozen at every temperature. Anharmonicity, the long free paths of sound waves, any electrons' heat and a film's interfaces are left out.", "known_error": "It usually reads low, and it failed its check on changes. For about 35 chalcogenide glasses and films at room temperature, it gave a median of about 0.75 of the measured value, and 0.6 to 1.15 for eight in ten. Most bulk selenides read about 0.7, as did Ge₂Sb₂Te₅, the best-measured film, while one laboratory's films and two Te-rich glasses mostly read high. It followed the changes among bulk Ge–Ga–Se glasses, but among like tellurides it did worse than assuming none. Other temperatures are unchecked, and many such glasses soften or crystallise below 600 K. Those checks were on cells that learned potentials had cooled, and none has tested cells that DFT cooled.", "at_300_k_w_per_m_k": 0.145, "along_x_y_and_z_at_300_k_w_per_m_k": [0.136, 0.141, 0.159], "by_temperature_w_per_m_k": {"100 K": 0.134, "150 K": 0.141, "200 K": 0.143, "250 K": 0.145, "300 K": 0.145, "400 K": 0.146, "500 K": 0.147, "600 K": 0.147}}, "dielectric_response": {"method": "Perturbation theory in r²SCAN+rVV10 by our DFT code, on one shifted k-point, with the ions' part from the harmonic modes at Γ. One soft mode can dominate that part in a cell.", "known_error": "These weren't checked against measurements, and defect levels in a quenched cell's gap can inflate them. In 99 chalcogenide cells the electronic constant was a median 6% above that of a method in VASP, and the static one 9%.", "electronic_dielectric_constant": 9.12, "static_dielectric_constant": 16.9, "mean_born_charges_e": {"Sb": 2.74, "Se": -1.02}}, "run_times": ["r²SCAN+rVV10 relaxation, perturbation theory with a field and Allen–Feldman sums in our DFT code (103 atoms): 6,236 s on 16 vCPUs (Intel Xeon)."]}